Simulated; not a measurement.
{"material": "amorphous SiO₂/largely crystalline HfO₂ with an oxide layer of 75% V and 25% Nb", "family": "dipole layers between amorphous silica and largely crystalline hafnia", "design": {"dopant": "V", "codopant": "Nb", "share": 25}, "added_cations_1e14_per_cm2": {"Nb": 1.81, "V": 5.44}, "method": "Learned potentials made this structure. NEP89 quenched the two films, and PET-MAD relaxed them, and then, with every mass set to 25 u, melted the middle of the stack at 5000 K, held it at 3200 K for 4.5 ps, cooled it to 1400 K in 9 ps and then to 100 K, and relaxed it. r²SCAN at 500 eV (PAW, Γ point, dipole correction) then relaxed it for up to 12 steps, towards 0.12 eV/Å. Atoms tagged 0 stayed where the potentials put them, and those tagged 2 moved as one body. The undoped stacks' and crystalline oxides' values were calculated beforehand in the DFT code, with the same PAW files. A threshold shift is the vacuum step of a blank, which is the same stack with a layer of HfO₂, less this stack's.", "check_against_measurements": "This method missed its check: for six elements, differences between mean shifts were 0.32 V off, where 0.25 was allowed and predicting no change gives 0.44. That supports a large change's direction, and not its size. The other quantities are unchecked. No measured shift was compared for Nb. No measured shift was compared for V.", "limits": "There is no silicon channel, gate metal or fixed charge, and the layer was put at the interface by hand. The potentials have no explicit long-range electrostatics. PET-MAD's energies favour large dipoles more than r²SCAN's do, so it probably exaggerates differences between layers. The slab's free faces can set its gap. The melt's height is fixed by an assumed volume for each oxide, which the added thickness mostly repeats.", "note": "This is one small glass. Its step scatters from glass to glass by 0.6 to 1.2 V, depending on the layer, so only the mean of many is a prediction. A state's shares are as the DFT code divides it among the atoms, and another division would give other shares.", "zero_of_the_shifts": "The blank only adds HfO₂ to HfO₂, which should shift nothing, yet its vacuum step lies 0.26 ± 0.05 V from that of the stack with no layer, for an unknown cause. So the zero of these shifts is unsure by about that much, and those from the blank were mostly more negative than the measured ones.", "threshold_shift_of_all_cells_V": {"mean": -0.271, "standard_error": 0.072, "cells": 125, "mean_from_the_stack_with_no_layer": -0.012}, "r2SCAN": {"vacuum_step_hafnia_less_silica_eV": -1.942, "slab_gap_eV": 2.696, "highest_filled_state_shares": {"O": 0.95, "Si": 0.0, "Hf": 0.03, "V": 0.01, "Nb": 0.02}, "lowest_empty_state_shares": {"O": 0.25, "Si": 0.0, "Hf": 0.03, "V": 0.71, "Nb": 0.01}, "threshold_shift_V": 0.24, "largest_force_left_eV_per_angstrom": 0.106, "dopants": {"Nb": {"effective_coordination_number": 4.07, "oxygen_bond_angstrom": 1.869, "share_of_its_oxygens_on_Si": 0.22, "share_of_its_oxygens_on_Hf": 0.44}, "V": {"effective_coordination_number": 3.63, "oxygen_bond_angstrom": 1.709, "share_of_its_oxygens_on_Si": 0.1, "share_of_its_oxygens_on_Hf": 0.52}}, "Si_O_Si_bridges": 46, "oxygens_on_one_Si": 4, "O_O_bonds": 0}, "structure_from_the_learned_potentials": {"cell_angstrom": [10.5, 10.5, 30.0], "elements": "O O O O O Si Si Si Si O Si Si O O O O O O O O Si Si O O Si Si O O O O Si O O Si Si O O Si O O Si Si Si Si O Si O O O O O O Si Si O O O Si O O O O O Si O O O O O Si O O Hf O Hf Hf Hf Hf O O O O O O O O O O O Hf O O O O O O O O O O O O O O Hf Hf Hf O O O O O Hf Hf Hf O O O O O Hf Hf Hf Hf Hf Hf O Hf O Hf Hf O O O O O Hf Hf O O Hf O O O O O O O V O V O O V O O O O O Nb O O V Nb O O O O V V O O", "tags": "0110100111100100111001010110001111000011111110111000011100000000001110012211112111212112212221211212122112122121212112121221222211221111212221121111111111111111111111111111", "positions_angstrom": [[1.5, 6.109, 8.66], [8.206, 3.921, 12.474], [8.75, 1.18, 12.234], [9.453, 1.032, 5.334], [10.5, 7.353, 10.298], [4.208, 8.184, 6.339], [9.647, 2.476, 6.128], [9.956, 7.096, 11.793], [10.178, 1.333, 13.052], [4.232, 9.637, 10.772], [8.079, 4.356, 9.523], [3.072, 6.487, 8.527], [7.533, 4.379, 8.03], [9.605, 6.243, 17.799], [8.498, 3.562, 5.715], [2.8, 2.696, 7.653], [2.094, 1.702, 9.854], [10.227, 2.896, 13.591], [5.763, 7.677, 11.472], [9.347, 2.106, 7.692], [7.524, 4.675, 6.443], [9.834, 3.972, 12.419], [7.769, 8.031, 7.772], [0.208, 3.387, 11.126], [6.704, 9.218, 7.802], [10.461, 6.468, 8.941], [8.401, 7.478, 11.735], [3.265, 4.152, 5.568], [8.193, 6.123, 6.059], [9.105, 8.671, 5.532], [1.543, 2.4, 11.219], [5.447, 3.814, 12.346], [9.127, 0.482, 9.83], [6.8, 4.679, 12.127], [9.963, 10.041, 5.845], [0.976, 9.902, 5.325], [5.645, 8.907, 6.617], [2.952, 1.328, 8.517], [4.426, 1.578, 11.538], [2.701, 3.302, 11.948], [6.971, 7.5, 12.497], [4.867, 8.223, 10.267], [8.091, 1.331, 10.756], [4.153, 2.816, 12.563], [9.486, 5.207, 9.338], [2.338, 2.895, 6.096], [6.596, 0.698, 10.598], [3.82, 7.003, 9.915], [7.038, 5.088, 10.545], [3.351, 7.867, 7.692], [0.69, 3.065, 5.964], [9.98, 10.101, 7.467], [4.397, 5.188, 6.206], [4.963, 0.551, 10.42], [5.871, 8.807, 9.129], [2.328, 3.031, 17.11], [5.934, 4.643, 6.003], [2.359, 10.478, 5.941], [3.961, 5.355, 7.775], [3.424, 9.337, 5.519], [2.252, 0.192, 7.573], [2.692, 1.472, 5.346], [4.458, 0.77, 8.781], [8.807, 7.499, 6.665], [10.143, 7.243, 7.528], [4.354, 6.725, 5.592], [10.223, 5.568, 12.446], [8.107, 2.82, 10.075], [6.743, 5.994, 13.08], [9.003, 0.622, 8.249], [7.481, 0.161, 7.819], [1.893, 6.274, 14.539], [3.963, 5.013, 24.246], [5.113, 3.262, 24.671], [0.476, 6.883, 19.302], [5.641, 3.322, 19.294], [7.201, 1.776, 16.756], [3.021, 8.528, 20.608], [10.363, 3.272, 24.675], [1.556, 10.214, 21.048], [4.36, 4.89, 19.021], [1.688, 3.205, 20.827], [2.671, 3.269, 24.621], [9.682, 8.577, 18.907], [5.433, 5.013, 22.857], [4.693, 10.099, 13.529], [4.838, 1.386, 19.361], [5.432, 8.515, 22.854], [10.359, 10.27, 24.669], [8.281, 8.522, 20.481], [7.917, 10.269, 24.62], [7.959, 8.519, 22.663], [5.434, 1.516, 22.852], [6.923, 3.285, 21.029], [2.668, 10.266, 24.617], [10.17, 3.835, 17.295], [6.716, 10.035, 20.698], [2.712, 1.521, 22.662], [9.492, 3.652, 20.363], [2.71, 8.52, 22.657], [6.499, 0.884, 15.097], [5.11, 10.265, 24.667], [5.108, 6.763, 24.669], [6.906, 5.029, 19.055], [5.521, 6.579, 19.208], [1.298, 10.271, 23.144], [3.153, 1.487, 20.654], [7.961, 5.017, 22.665], [10.359, 6.768, 24.671], [10.064, 1.604, 19.037], [7.916, 6.772, 24.62], [7.406, 2.18, 18.804], [6.551, 3.265, 23.145], [8.558, 1.853, 20.405], [1.301, 3.272, 23.146], [9.268, 10.35, 20.638], [6.814, 6.838, 21.013], [7.963, 1.521, 22.664], [5.34, 2.802, 17.16], [7.92, 3.269, 24.622], [2.942, 4.957, 20.532], [3.96, 8.514, 24.243], [9.211, 8.518, 24.248], [8.158, 5.082, 20.631], [6.547, 6.765, 23.145], [9.214, 5.018, 24.249], [2.666, 6.77, 24.613], [3.966, 1.515, 24.246], [7.577, 6.315, 16.489], [0.979, 3.059, 18.713], [6.549, 10.266, 23.145], [0.182, 8.52, 22.858], [4.126, 10.181, 20.903], [1.593, 6.761, 21.048], [4.826, 6.813, 17.316], [4.092, 6.786, 20.637], [9.214, 1.52, 24.249], [0.463, 10.287, 19.293], [0.184, 1.524, 22.858], [2.712, 5.015, 22.66], [1.296, 6.769, 23.142], [7.206, 7.867, 18.741], [9.403, 6.716, 20.612], [0.182, 5.019, 22.856], [4.203, 3.264, 20.823], [1.495, 5.106, 19.045], [10.303, 0.254, 14.236], [0.99, 1.153, 12.116], [5.945, 9.846, 14.439], [5.435, 8.9, 15.815], [4.268, 8.388, 16.999], [3.948, 2.582, 14.169], [7.884, 3.62, 16.142], [5.534, 10.276, 19.4], [2.807, 8.27, 16.444], [6.387, 10.489, 17.996], [0.252, 7.885, 12.942], [3.662, 0.591, 16.424], [4.535, 8.773, 18.912], [3.745, 2.294, 16.138], [2.034, 1.277, 19.048], [7.048, 8.7, 13.581], [8.304, 7.477, 17.39], [10.022, 9.97, 15.938], [0.743, 10.259, 17.206], [1.72, 8.468, 19.09], [8.927, 0.864, 16.533], [0.197, 8.056, 15.564], [9.07, 4.807, 16.496], [0.422, 6.816, 14.416], [8.426, 8.832, 16.388], [9.807, 5.435, 15.1]]}, "structure_after_r2SCAN": {"cell_angstrom": [10.5, 10.5, 30.0], "elements": "O O O O O Si Si Si Si O Si Si O O O O O O O O Si Si O O Si Si O O O O Si O O Si Si O O Si O O Si Si Si Si O Si O O O O O O Si Si O O O Si O O O O O Si O O O O O Si O O Hf O Hf Hf Hf Hf O O O O O O O O O O O Hf O O O O O O O O O O O O O O Hf Hf Hf O O O O O Hf Hf Hf O O O O O Hf Hf Hf Hf Hf Hf O Hf O Hf Hf O O O O O Hf Hf O O Hf O O O O O O O V O V O O V O O O O O Nb O O V Nb O O O O V V O O", "tags": "0110100111100100111001010110001111000011111110111000011100000000001110012211112111212112212221211212122112122121212112121221222211221111212221121111111111111111111111111111", "positions_angstrom": [[1.5, 6.109, 8.66], [8.257, 3.986, 12.461], [8.771, 1.234, 12.224], [9.453, 1.032, 5.334], [10.526, 7.396, 10.27], [4.208, 8.184, 6.339], [9.647, 2.476, 6.128], [9.977, 7.152, 11.757], [10.204, 1.384, 13.022], [4.242, 9.652, 10.766], [8.084, 4.379, 9.518], [3.072, 6.487, 8.527], [7.533, 4.379, 8.03], [9.644, 6.203, 17.698], [8.498, 3.562, 5.715], [2.8, 2.696, 7.653], [2.115, 1.724, 9.854], [10.264, 2.945, 13.571], [5.767, 7.687, 11.455], [9.347, 2.106, 7.692], [7.524, 4.675, 6.443], [9.88, 4.028, 12.401], [7.769, 8.031, 7.772], [0.263, 3.451, 11.12], [6.704, 9.218, 7.802], [10.467, 6.484, 8.934], [8.417, 7.503, 11.685], [3.265, 4.152, 5.568], [8.193, 6.123, 6.059], [9.105, 8.671, 5.532], [1.585, 2.447, 11.205], [5.498, 3.834, 12.351], [9.14, 0.498, 9.83], [6.836, 4.716, 12.123], [9.963, 10.041, 5.845], [0.976, 9.902, 5.325], [5.645, 8.907, 6.617], [2.952, 1.328, 8.517], [4.47, 1.612, 11.5], [2.753, 3.344, 11.921], [6.993, 7.529, 12.456], [4.861, 8.234, 10.259], [8.104, 1.356, 10.746], [4.201, 2.839, 12.526], [9.487, 5.234, 9.353], [2.338, 2.895, 6.096], [6.619, 0.702, 10.59], [3.814, 7.01, 9.915], [7.039, 5.11, 10.537], [3.351, 7.867, 7.692], [0.69, 3.065, 5.964], [9.98, 10.101, 7.467], [4.397, 5.188, 6.206], [4.985, 0.559, 10.398], [5.874, 8.817, 9.131], [2.378, 3.006, 17.012], [5.934, 4.643, 6.003], [2.359, 10.478, 5.941], [3.961, 5.355, 7.775], [3.424, 9.337, 5.519], [2.252, 0.192, 7.573], [2.692, 1.472, 5.346], [4.458, 0.77, 8.781], [8.807, 7.499, 6.665], [10.143, 7.243, 7.528], [4.354, 6.725, 5.592], [10.261, 5.632, 12.427], [8.131, 2.846, 10.08], [6.78, 6.035, 13.069], [9.003, 0.622, 8.249], [7.481, 0.161, 7.819], [1.954, 6.32, 14.429], [4.033, 4.986, 24.13], [5.183, 3.236, 24.555], [0.531, 6.852, 19.182], [5.688, 3.308, 19.186], [7.252, 1.791, 16.642], [3.065, 8.519, 20.49], [10.433, 3.245, 24.559], [1.605, 10.188, 20.928], [4.405, 4.878, 18.904], [1.742, 3.188, 20.727], [2.741, 3.243, 24.506], [9.716, 8.547, 18.77], [5.503, 4.987, 22.741], [4.689, 10.13, 13.462], [4.894, 1.37, 19.284], [5.502, 8.488, 22.738], [10.429, 10.244, 24.554], [8.33, 8.5, 20.361], [7.987, 10.243, 24.504], [8.029, 8.492, 22.547], [5.504, 1.49, 22.736], [6.99, 3.266, 20.914], [2.738, 10.24, 24.501], [10.22, 3.806, 17.187], [6.761, 9.988, 20.594], [2.782, 1.495, 22.546], [9.549, 3.64, 20.223], [2.78, 8.494, 22.542], [6.504, 0.923, 14.995], [5.18, 10.239, 24.551], [5.178, 6.737, 24.553], [6.954, 5.007, 18.94], [5.569, 6.557, 19.085], [1.368, 10.245, 23.028], [3.206, 1.472, 20.543], [8.031, 4.991, 22.549], [10.429, 6.741, 24.555], [10.107, 1.586, 18.918], [7.986, 6.745, 24.504], [7.452, 2.162, 18.688], [6.622, 3.239, 23.029], [8.607, 1.838, 20.276], [1.371, 3.245, 23.03], [9.312, 10.326, 20.509], [6.87, 6.806, 20.898], [8.033, 1.494, 22.548], [5.38, 2.8, 17.084], [7.99, 3.242, 24.506], [2.997, 4.949, 20.416], [4.031, 8.488, 24.127], [9.281, 8.492, 24.132], [8.216, 5.061, 20.514], [6.617, 6.739, 23.03], [9.284, 4.991, 24.133], [2.737, 6.744, 24.497], [4.036, 1.489, 24.13], [7.64, 6.278, 16.389], [1.019, 3.042, 18.605], [6.619, 10.24, 23.029], [0.252, 8.494, 22.742], [4.176, 10.159, 20.813], [1.648, 6.744, 20.927], [4.848, 6.823, 17.208], [4.148, 6.781, 20.515], [9.285, 1.494, 24.133], [0.506, 10.27, 19.171], [0.254, 1.498, 22.742], [2.782, 4.989, 22.544], [1.366, 6.743, 23.026], [7.25, 7.841, 18.627], [9.457, 6.696, 20.489], [0.252, 4.993, 22.74], [4.252, 3.258, 20.714], [1.546, 5.083, 18.937], [10.34, 0.285, 14.185], [1.022, 1.208, 12.099], [5.955, 9.878, 14.357], [5.48, 8.911, 15.721], [4.292, 8.398, 16.887], [3.989, 2.567, 14.118], [7.935, 3.613, 16.03], [5.571, 10.253, 19.302], [2.846, 8.27, 16.294], [6.421, 10.466, 17.907], [0.259, 7.952, 12.909], [3.754, 0.564, 16.392], [4.547, 8.788, 18.791], [3.8, 2.262, 16.065], [2.077, 1.26, 18.946], [7.075, 8.753, 13.511], [8.357, 7.466, 17.28], [10.059, 9.942, 15.85], [0.791, 10.261, 17.097], [1.762, 8.439, 18.966], [8.933, 0.8, 16.472], [0.213, 8.017, 15.536], [9.123, 4.799, 16.396], [0.469, 6.824, 14.333], [8.431, 8.82, 16.283], [9.868, 5.432, 15.013]]}, "run_times": ["melt and quench of 2 cells with the learned potential PET-MAD, 64 runs (172 atoms): 3,737 to 7,446 s each on 4 vCPUs (AMD EPYC, Intel Xeon).", "r²SCAN relaxation, 128 runs (172 atoms): 113 to 1,363 s each on 16 vCPUs (AMD EPYC, Intel Xeon).", "HSE06 single point, 4 runs (172 atoms): 660 to 1,230 s each on 16 vCPUs (AMD EPYC, Intel Xeon)."]}